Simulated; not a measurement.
{"formula": "FrAgPuSe3", "space_group": "Cmcm", "property": "altermagnetism and spin splitting", "method": {"name": "r²SCAN+rVV10", "program": "dft", "known_error": "Its classing of a given order agreed with a second analysis for all 137 antiferromagnets in our tests, so it is as sure as the calculated order and structure."}, "notes": ["These values belong to the calculated collinear order, which may well not be the real one, and another order would have others.", "The values leave out spin–orbit coupling.", "The remaining notes are on the crystal's structure and ground state.", "Nearly all the compounds of Fr from which the hull is built are copies of like elements' compounds, so a missing competing phase is likelier than usual.", "A partly filled 5f shell has several states in r²SCAN, and a calculation can end in one that is up to 0.1 eV per atom above the lowest, with another gap and another ranking of the magnetic orders.", "The moments on plutonium are the spins alone, without the orbital moment, which opposes the spin and is usually as large or larger. The real moments on plutonium, and their order, may be quite different, or they may vanish. With five 5f electrons plutonium's real moment is about 1 μB at most, and with six it is zero, so a larger spin here doesn't mean a larger real moment.", "r²SCAN puts the filled 5f levels of plutonium too high and the empty ones too low, so the real gap may be much wider than r²SCAN's.", "r²SCAN+rVV10 can choose the wrong magnetic order, or give one to a crystal that really has none."], "caution": "The crystal's structure or ground state is in some doubt; see the notes after the results.", "values": {"is_altermagnet": false, "largest_spin_moment_within_a_sphere_μB": 4.29, "best_other_order_less_best_altermagnet_meV_per_magnetic_atom": -20}, "structure": {"cell": {"a": 4.266, "b": 15.86, "c": 10.865}, "sites": [["Fr", "4c", 0, 0.2548, 0.25], ["Ag", "4c", 0, 0.5422, 0.25], ["Pu", "4a", 0, 0, 0], ["Se", "4c", 0, 0.943, 0.25], ["Se", "8f", 0, 0.3831, 0.5383]], "relaxed_in": "r²SCAN+rVV10", "starting_structure": "a guess, made by putting other elements into another crystal's structure, with its cell estimated from like compounds, by learned potentials and a fit to DFT's volumes"}, "ground_state": {"method": "r²SCAN+rVV10", "program": "dft", "energy_above_hull_meV_per_atom": 0, "magnetic_order": "antiferromagnetic", "kind_of_order_is_decided_in_this_method": false}, "notes_on_the_results": {"notes": ["In the calculated order, spins are parallel out to 6.91 Å, and opposed in all of the Pu–Pu pairs at 8.21 Å and in none at 8.53 Å. The real crystal's pattern can be another.", "It isn't an altermagnet, since a translation takes one spin's atoms to the other's, which makes the two spins' bands the same at every k-point. Of the orders that were searched, the best altermagnet lies 20 meV per Pu higher. That compares the best order of each sort on the structure and k-points of the search's rougher runs, and so leaves out what each gains by relaxing.", "The remaining notes are on the crystal's structure and ground state.", "The magnetic order is undecided, since the lowest states are too close to rank with confidence.", "The ground state's band edges weren't searched for again with spin–orbit coupling, so its gap with that may be too wide."]}}